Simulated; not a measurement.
{"material": "amorphous In₃₆Al₂₆Ga₂₄Sn₁₄ oxide", "nominal_atomic_percent": {"Al": 10.12, "Ga": 9.34, "In": 14.01, "O": 61.09, "Sn": 5.45}, "how_its_cells_were_made": "The learned potential PET-MAD-S 1.6 cooled 6 melts of about 102 atoms (starting temperature 3300 to 3500 K) at 72 to 78 K/ps, with its pressure corrected to DFT's, to 45% of their starting temperature, and then to 300 K in a few ps. VASP, in r²SCAN+rVV10 without spin, then relaxed each glass's atoms and volume at 0 K. Springs kept the hot anions from pairing. So fast a quench leaves more disorder than a real glass has, and the composition may really crystallise or unmix.", "cell": "Number 2 of 6. One cell's values scatter about the glass's.", "atoms_in_the_cell": {"Al": 11, "Ga": 9, "In": 14, "O": 63, "Sn": 6}, "structure": {"method": "A learned potential's quench, last relaxed in r²SCAN+rVV10 by our DFT code.", "cubic_cell_side_angstrom": 10.745, "positions_angstrom": {"Al": [[6.22, 2.23, 9.08], [4.82, 10.0, 8.6], [4.27, 7.42, 2.61], [9.44, 8.25, 0.24], [4.63, 4.4, 0.38], [10.16, 8.67, 4.88], [7.5, 10.53, 10.15], [2.6, 6.1, 6.39], [5.47, 1.8, 1.22], [2.13, 9.9, 3.07], [8.13, 3.36, 6.92]], "Ga": [[10.38, 8.51, 7.91], [3.75, 7.06, 9.13], [2.06, 5.93, 0.75], [4.82, 9.82, 1.2], [5.86, 5.22, 8.24], [4.89, 8.17, 6.07], [10.26, 4.53, 0.89], [3.13, 1.39, 8.62], [7.58, 1.03, 3.37]], "In": [[7.42, 10.72, 6.35], [9.31, 5.68, 9.2], [1.97, 2.8, 5.64], [2.27, 2.22, 1.27], [9.42, 2.13, 10.41], [2.16, 9.8, 6.28], [1.93, 9.65, 10.28], [9.61, 6.6, 2.69], [10.55, 2.89, 3.34], [7.16, 8.52, 3.57], [7.22, 4.28, 2.48], [6.75, 6.89, 0.26], [1.66, 4.34, 8.72], [7.5, 8.11, 7.98]], "O": [[0.44, 8.72, 6.27], [2.82, 4.32, 0.02], [2.61, 2.85, 7.67], [4.08, 9.55, 10.24], [8.73, 4.07, 10.65], [5.25, 5.72, 6.62], [3.01, 10.41, 4.48], [9.43, 4.27, 7.69], [4.94, 5.72, 9.81], [9.06, 9.92, 7.61], [9.41, 1.08, 3.23], [0.1, 2.14, 8.92], [3.91, 2.35, 4.79], [4.98, 1.15, 8.52], [0.61, 5.75, 1.86], [2.83, 4.85, 5.17], [6.64, 3.53, 7.95], [6.93, 2.25, 2.15], [7.25, 6.28, 8.97], [9.25, 4.41, 2.67], [1.37, 0.39, 2.05], [4.84, 8.18, 8.11], [10.14, 6.9, 4.62], [4.29, 3.21, 1.81], [8.93, 8.69, 2.16], [6.78, 7.77, 6.01], [8.59, 9.51, 4.85], [0.14, 2.76, 1.18], [0.99, 0.92, 6.13], [7.81, 8.74, 10.29], [8.7, 1.7, 6.72], [5.33, 10.04, 5.88], [6.68, 1.44, 4.94], [5.11, 7.44, 4.18], [3.06, 7.79, 6.03], [0.01, 3.66, 5.25], [7.56, 6.47, 3.45], [0.69, 9.98, 8.59], [9.04, 0.22, 0.47], [0.44, 5.16, 10.08], [2.49, 1.08, 10.3], [3.19, 10.39, 7.91], [0.5, 9.32, 3.62], [3.45, 5.88, 2.23], [6.35, 10.35, 3.16], [0.27, 9.04, 0.71], [6.11, 0.26, 0.42], [10.12, 7.63, 9.46], [5.68, 4.47, 3.95], [0.96, 5.68, 6.96], [8.02, 4.62, 5.6], [1.93, 3.1, 3.2], [6.63, 9.99, 8.41], [3.26, 8.84, 2.24], [9.21, 7.04, 7.19], [5.45, 2.91, 10.49], [6.01, 5.23, 1.2], [8.85, 6.57, 0.7], [2.5, 7.39, 10.42], [3.11, 5.75, 8.04], [5.62, 8.1, 1.58], [4.29, 0.7, 2.17], [7.72, 1.41, 9.37]], "Sn": [[4.82, 0.61, 4.34], [10.37, 0.8, 7.59], [9.97, 5.44, 6.05], [3.73, 4.11, 3.56], [6.48, 5.9, 5.1], [10.21, 10.34, 2.06]]}}, "density": {"method": "The volume that VASP's r²SCAN+rVV10 gave after the learned potential's quench.", "known_error": "It was 4% from the measured density (root mean square) in 45 oxide glasses and dense films.", "g_per_cm3": 5.69}, "thermal_conductivity": {"method": "Calculated by the harmonic theory of Allen and Feldman, in r²SCAN+rVV10 without spin, by our plane-wave PAW DFT code. That relaxed the cell's atoms again at its volume, to 0.003 eV/Å, and found its force constants by perturbation theory, at 500 eV and Γ. They were interpolated to 4×4×4 wavevectors, with the long-ranged forces of the Born charges. A mode's diffusivity sums its couplings to the others by the heat flux, and we gave that sum's delta function a Gaussian's standard deviation of 1.2 meV, which is four spacings of the lower half of the modes. The modes have Bose–Einstein statistics, and the structure is frozen at every temperature. Anharmonicity, the long free paths of sound waves, any electrons' heat and a film's interfaces are left out.", "known_error": "It usually reads low, and it failed its check on films. For about 55 bulk oxide glasses at room temperature, it gave a median 0.8 of the measured value, and 0.65 to 1.1 for eight in ten. About a quarter of those were measured as diffusivities, which we multiplied by our own heat capacities. For 19 oxide and nitride films the median was 0.8 too, but that range was 0.5 to 1.6, and it predicted the changes between one laboratory's films no better than assuming none. In–Zn and In–Ga–Zn oxides read 0.45 to 0.75, and no oxide of Hf or Zr could be checked. Other temperatures are nearly unchecked, and the cold values can be much lower still, as Si₃N₄'s was at 100 K.", "at_300_k_w_per_m_k": 0.858, "along_x_y_and_z_at_300_k_w_per_m_k": [0.888, 0.856, 0.831], "by_temperature_w_per_m_k": {"100 K": 0.435, "150 K": 0.599, "200 K": 0.716, "250 K": 0.799, "300 K": 0.858, "400 K": 0.932, "500 K": 0.973, "600 K": 0.997}}, "dielectric_response": {"method": "Perturbation theory in r²SCAN+rVV10 by our DFT code, on a shifted 2×2×2 mesh, with the ions' part from the harmonic modes at Γ. One soft mode can dominate that part in a cell.", "known_error": "These weren't themselves checked against measurements. In 356 oxide cells both constants were a median 2% above those of a method in VASP, whose static constant erred by about 25% against measured oxides. That one was 1.6 to 1.8 times too high for five of nine films with much La or Zr, and only 0.4 to 0.6 of the four highest measured constants, those of Nb₂O₅, SrTa₂O₆, LaLuO₃ and a bismuth borate.", "electronic_dielectric_constant": 3.81, "static_dielectric_constant": 13.1, "mean_born_charges_e": {"Al": 2.89, "Ga": 2.9, "In": 3.3, "O": -2.03, "Sn": 3.98}}, "run_times": ["r²SCAN+rVV10 relaxation, perturbation theory with a field and Allen–Feldman sums in our DFT code (103 atoms): 514 s on 16 vCPUs (AMD EPYC)."]}